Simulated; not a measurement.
{"formula": "Tl2Np2ZrSe6", "space_group": "C2/m", "property": "band gap", "method": {"name": "HSE06, without phonons or spin–orbit coupling", "program": "dft", "known_error": "We have no test on such magnets, and in our tests on four magnetic dioxides of actinides HSE06 missed the measured gap by 0.3 eV on average."}, "notes": ["The least direct gap is taken within one spin.", "Spin–orbit coupling, which is left out, may narrow this gap.", "In our tests on 202 insulators with thallium, it took 0.15 eV off the gap in the median, and up to 1.0.", "Coordinates of k are in the reciprocal axes of the conventional cell.", "The remaining notes are on the crystal's structure and ground state.", "A partly filled 5f shell has several states in r²SCAN, and a calculation can end in one that is up to 0.1 eV per atom above the lowest, with another gap and another ranking of the magnetic orders.", "The ground state's moments on neptunium are the spins alone, without the orbital moments that spin–orbit coupling brings. The real moments on neptunium, and their order, may be quite different, or they may vanish.", "r²SCAN puts the filled 5f levels of neptunium too high and the empty ones too low, so the real gap may be much wider than r²SCAN's.", "r²SCAN+rVV10 can choose the wrong magnetic order, or give one to a crystal that really has none."], "caution": "The crystal's structure or ground state is in some doubt; see the notes after the results.", "values": {"band_gap_eV": 1.09, "gap_type": "indirect", "valence_top_at": "zone-boundary point k = (0, 0, 0.5)", "conduction_bottom_at": "zone-boundary point k = (0, 1, 0)", "least_direct_gap_eV": 1.63, "least_direct_gap_at": "zone-boundary point k = (0, 1, 0)", "band_gap_with_spin_orbit_eV": null}, "structure": {"cell": {"a": 7.155, "b": 12.312, "c": 8.005, "beta": 107.84}, "sites": [["Tl", "4g", 0, 0.1715, 0], ["Np", "4h", 0, 0.3332, 0.5], ["Zr", "2c", 0, 0, 0.5], ["Se", "4i", 0.2401, 0, 0.2929], ["Se", "8j", 0.228, 0.1555, 0.7054]], "relaxed_in": "r²SCAN+rVV10", "starting_structure": "a calculated one from the Alexandria database"}, "ground_state": {"method": "r²SCAN+rVV10", "program": "dft", "energy_above_hull_meV_per_atom": null, "band_gap_eV": 0.45, "band_gap_with_spin_orbit_eV": 0.33, "magnetic_order": "ferromagnetic", "kind_of_order_is_decided_in_this_method": false}, "notes_on_the_results": {"notes": ["Both edges belong to the majority spin.", "HSE06 with spin–orbit coupling isn't set up here for magnets. The change that the coupling makes in r²SCAN+rVV10 would leave a gap of 0.97 eV, but what it does to this partly filled shell there needn't hold in HSE06.", "The remaining notes are on the crystal's structure and ground state.", "The magnetic order is undecided, since the lowest states are too close to rank with confidence.", "A run with spin–orbit coupling can settle in several states, so it was started both afresh and from the saved density of a run without the coupling. The start from the density gives the values with the coupling, since it ended 30 meV per Np atom below the fresh start, which had a gap of 0.28 eV. These starts can't rule out a still lower state. Each run that read the density was on the DFT code, and its time includes a repeat of the run that saved it."]}, "run_times": {"this_property": ["HSE06 single point with band energies, with its SCF unconverged, 2 runs (11 atoms, 3×3×3 k-mesh, bands at 8 k-points, spin-polarised): 1.8 to 1.9 min each on 16 vCPUs.", "PBEsol+U single point, 2 runs (11 atoms, 8 k-points, spin-polarised): 8 to 79 s each on 4 vCPUs (AMD EPYC).", "PBEsol+U search for the lowest filling of the orbitals (11 atoms, 8 k-points, spin-polarised, light settings): 69 s on 4 vCPUs (AMD EPYC).", "HSE06 single point with band energies (11 atoms, 3×3×3 k-mesh, bands at 8 k-points, spin-polarised): 6.4 min on 16 vCPUs (Intel Xeon).", "Together these used 2.9 vCPU-hours."]}}